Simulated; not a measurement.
{"formula": "AuRhO2", "space_group": "P6_3/mmc", "property": "dielectric response", "method": {"name": "r²SCAN perturbation theory, at 0 K", "program": "dft", "known_error": "In our tests against measurements, in r²SCAN, electronic permittivities over 5, in transition metals' compounds, were typically 16% too high (12 crystals), and static ones under 20 in those compounds were 13% off (10, mostly measured at room temperature)."}, "notes": ["In our tests on crystals that have gaps under 1.5 eV and no Pb or Bi, the electronic permittivity was up to 40% off.", "The indices and the reflectance, at normal incidence, hold well below the gap and above the vibrations, and the polarisability is by Clausius and Mossotti's relation. A single permittivity is a mean over directions, and the single index and the reflectance follow from the mean electronic permittivity. The principal indices are listed lowest first, and the birefringence is their spread.", "Tensors have x along a and y in the plane of a and b, and a Born tensor is that of the atom at its site's listed position, with a row for each direction of the field.", "The listed frequencies are harmonic, at Γ and transverse, with each degenerate set given once. Stability away from Γ wasn't calculated.", "The values leave out spin–orbit coupling."], "caution": "Some of these results are doubtful; see the notes after them.", "values": {"static_permittivity": 13.5, "electronic_permittivity": 12.0, "ionic_permittivity": 1.51, "refractive_index": 3.47, "principal_refractive_indices": [3.239, 3.577, 3.577], "birefringence": 0.338, "reflectance_below_the_gap": 0.305, "electronic_polarisability_Å3_per_formula_unit": 9.53, "static_permittivity_tensor": [[14.5, 0, 0], [0, 14.5, 0], [0, 0, 11.5]], "electronic_permittivity_tensor": [[12.8, 0, 0], [0, 12.8, 0], [0, 0, 10.5]], "born_charges_e": [{"site": "Au", "mean": 0.94, "tensor": [[0.26, 0, 0], [0, 0.26, 0], [0, 0, 2.3]]}, {"site": "Rh", "mean": 2.66, "tensor": [[3.56, 0, 0], [0, 3.56, 0], [0, 0, 0.86]]}, {"site": "O", "mean": -1.8, "tensor": [[-1.91, 0, 0], [0, -1.91, 0], [0, 0, -1.58]]}], "infrared_active_frequencies_cm-1": [107, 238, 585, 645], "permittivity_that_each_adds": [0.07, 0.1, 1.09, 0.26], "other_optical_frequencies_cm-1": [45, 70, 140, 180, 494, 518, 555, 603, 629, 641], "highest_polar_longitudinal_frequency_cm-1": 668}, "structure": {"cell": {"a": 3.096, "c": 12.243}, "sites": [["Au", "2c", "1/3", "2/3", 0.25], ["Rh", "2a", 0, 0, 0], ["O", "4f", "1/3", "2/3", 0.0815]], "relaxed_in": "r²SCAN", "starting_structure": "a calculated one from the Alexandria database"}, "ground_state": {"method": "r²SCAN", "program": "dft", "energy_above_hull_meV_per_atom": 58, "magnetic_order": "none"}, "notes_on_the_results": {"notes": ["The k-mesh may be coarse for the vibrations. It wasn't refined further, since a small error in their forces would change the static permittivity by under 4%.", "The least direct gap is only 1.48 eV in r²SCAN, whose gaps are usually too narrow, so the electronic permittivity and the figures that grow with it may be too large. In our tests r²SCAN's ε∞ was 7% above measurement in GaAs, but 29% in Cu₂O, whose band edge has d states.", "Of the 1.51 that the ions add to the mean permittivity, 1.09 comes from the vibration at 585 cm⁻¹ (kinetic energy 81% O and 18% Rh) and 0.26 from that at 645 cm⁻¹ (88% O and 10% Rh). The polar vibrations' mean frequency, weighted by what each adds and taken over inverse squares, is 512 cm⁻¹. That leaves out those under 238 cm⁻¹, which together add only 0.07.", "The lowest optical vibration's kinetic energy is 78% Rh and 22% O, and the highest one's 88% O and 10% Rh.", "The structure's symmetry forbids piezoelectricity.", "The remaining notes are on the crystal's structure and ground state.", "In our tests on compounds of Rh, Ir, Pd, Pt or Au with oxygen or a halogen, so narrow a gap in r²SCAN was typically 45 to 65% narrower than HSE06's, which may itself be too wide."]}, "run_times": {"this_property": ["r²SCAN DFPT Γ-point phonons, permittivity and Born charges with their ground state (8 atoms, 300 k-points, further k-points of its own for the field's response): 28 s on 16 vCPUs (Intel Xeon)."]}}